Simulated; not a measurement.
{"formula": "RbSrBiCl6", "space_group": "P-31c", "property": "relaxed structure and formation energy", "method": {"name": "r²SCAN+rVV10", "program": "dft"}, "notes": ["A learned potential took the relaxation's first steps, and DFT finished it. No distortion of lower symmetry was looked for, except any that an order of spins or orbitals brings, so the crystal may be unstable against one.", "The values with spin–orbit coupling rest on a further run, with no atom moved. All the others leave it out. In our tests on four compounds of Pb, formation energies lay 0.12 eV per atom below measured enthalpies on average without the coupling, and 0.03 below with it.", "The hull is built from a list of measured and predicted phases of these elements, in the same method. Most of those were relaxed by a learned potential and then loosely by DFT, which in a few left the potential's cell as it was.", "Without spin–orbit coupling, which lowers free atoms of Tl, Pb, Bi and Po, the cohesive energy is too high.", "The formation energy is relative to bcc Rb, fcc Sr (ferromagnetic in r²SCAN+rVV10, unlike the real metal; the moments lower that metal by about 8 meV per Sr atom), rhombohedral Bi and Cl₂ molecules.", "Our list of phases has no other structure of this formula, so none was compared.", "Without spin–orbit coupling, the gap in r²SCAN+rVV10 of a compound of Pb, Bi or Po can be far wider than the real one, as it is in PbTe and Bi₂Te₃.", "With spin–orbit coupling a gap in r²SCAN+rVV10 is usually too narrow, so it needn't be nearer the real one than the gap without."], "structure": {"cell": {"a": 7.381, "c": 13.163}, "sites": [["Rb", "2b", 0, 0, 0], ["Sr", "2c", "1/3", "2/3", 0.25], ["Bi", "2d", "2/3", "1/3", 0.25], ["Cl", "12i", 0.0171, 0.3795, 0.632]], "relaxed_in": "r²SCAN+rVV10", "before_relaxation": {"source": "a calculated one from the Alexandria database", "space_group": "P-31c", "cell": {"a": 7.447, "c": 14.171}, "sites": [["Rb", "2b", 0, 0, 0], ["Sr", "2c", "1/3", "2/3", 0.25], ["Bi", "2d", "2/3", "1/3", 0.25], ["Cl", "12i", 0.0177, 0.3779, 0.6397]]}}, "values": {"formation_energy_eV_per_atom": -2.02, "energy_above_hull_meV_per_atom": 54, "cohesive_energy_eV_per_atom": 3.49, "band_gap_eV": 4.74, "gap_is_direct": false, "least_direct_gap_eV": 4.81, "density_g_per_cm3": 3.18, "volume_Å3_per_atom": 34.5, "magnetic_order": "none", "formation_energy_with_spin_orbit_eV_per_atom": -1.97, "band_gap_with_spin_orbit_eV": 3.51, "least_direct_gap_with_spin_orbit_eV": 3.53, "dimensions_of_bonding": 3, "is_polar": false, "nearest_neighbours_Å": {"Bi–Cl": 2.72, "Sr–Cl": 2.89, "Rb–Cl": 3.24}, "neighbours": {"Rb": "6 Cl at 3.24 Å [RbCl₆ octahedron, angles 86 to 94°]", "Sr": "6 Cl at 2.89 Å [SrCl₆ octahedron, angles 78 to 95°]", "Bi": "6 Cl at 2.72 Å [BiCl₆ octahedron, angles 84 to 95°]", "Cl": "1 Bi at 2.72 Å, 1 Sr at 2.89 Å and 1 Rb at 3.24 Å"}, "lowest_mixture_of_other_formulas": [{"formula": "RbBi2Cl7", "space_group": "P-1", "share_of_atoms": 0.37, "formation_energy_eV_per_atom": -1.485, "structure_is_by_analogy": true}, {"formula": "SrCl2", "space_group": "Pnma", "share_of_atoms": 0.333, "formation_energy_eV_per_atom": -2.932, "structure_is_by_analogy": true}, {"formula": "Rb2BiCl5", "space_group": "Pnma", "share_of_atoms": 0.296, "formation_energy_eV_per_atom": -1.843, "structure_is_from": "Alexandria"}], "energy_above_that_mixture_meV_per_atom": 54}, "notes_on_the_results": {"notes": ["Through its 6 Cl, Sr shares edges with 3 Bi. Through its 6 Cl, Bi shares edges with 3 Sr. That count leaves out Rb.", "The SrCl₂ in the mixture lies 9 meV per atom below a measured form, which is in space group Fm-3m (COD 1541509).", "No moments survive from a start with parallel spins.", "The band gap is indirect, from M to Γ. The least direct gap lies at Γ."], "on_the_method": {"known_error": "On compounds with a large volume per atom in our tests, it missed measured formation enthalpies by 0.06 eV per atom and volumes by 1.7% on average. Its competing phases and elements may have used any of our builds. Put on one zero, their energies agreed within 0.13 meV per atom in nine of ten, but about one magnetic run in fifty ended in another state."}}, "run_times": {"relaxation_and_ground_state": ["The learned potential PET-MAD, first guess at the structure, which DFT may not use (18 atoms): 8 s on 4 vCPUs (AMD EPYC).", "r²SCAN+rVV10 single point, 2 runs (18 atoms): 7 s (12 k-points) and 14 s (18 k-points, spin-polarised) on 4 vCPUs (AMD EPYC).", "r²SCAN+rVV10 single point (18 atoms, 75 k-points): 12 s on 16 vCPUs (Intel Xeon).", "r²SCAN+rVV10 relaxation, 2 runs (18 atoms, 18 k-points): 6 s (2 steps) and 20 s (7 steps) on 16 vCPUs (Intel Xeon).", "r²SCAN+rVV10 single point with band energies (18 atoms, 18 k-points, bands at 25 k-points): 16 s on 16 vCPUs (Intel Xeon).", "r²SCAN+rVV10 single point with band energies (18 atoms, 18 k-points, bands at 9 k-points): 10 s on 4 vCPUs (AMD EPYC).", "r²SCAN+rVV10+SOC single point with band energies, 2 runs (18 atoms, 12 k-points): 23 s (bands at 9 k-points) and 50 s (with a search for the band edges over many further k-points) on 16 vCPUs (Intel Xeon).", "Together these used 36 vCPU-minutes."]}}